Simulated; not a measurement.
{"formula": "K3NaTl2I6", "space_group": "C2/m", "property": "Bader charges", "method": {"name": "r²SCAN+rVV10, with Bader's analysis of the density", "program": "our DFT code", "known_error": "In our tests on over 100 crystals, our DFT code's and VASP's mean charges of an element differed by 0.01 e in the median, and by about 0.3 e at most, in perchlorates, where our DFT code's match a calculation with all the electrons."}, "notes": ["A Bader charge is not an oxidation state: in a salt it's usually smaller, and in an alloy it also counts how the atoms share the space.", "Our own script averages the atoms' charges, and gives any maximum of the density on a bond between two like atoms of a non-metal or metalloid to those atoms.", "The values leave out spin–orbit coupling.", "The remaining notes are on the crystal's structure and ground state.", "Without spin–orbit coupling, the gap in r²SCAN+rVV10 of a halide of Tl or Pb is typically about 10% too narrow.", "With spin–orbit coupling a gap in r²SCAN+rVV10 is usually too narrow, so it needn't be nearer the real one than the gap without."], "structure": {"cell": {"a": 8.482, "b": 14.669, "c": 8.422, "beta": 109.66}, "sites": [["K", "2a", 0, 0, 0], ["K", "4g", 0, 0.3269, 0], ["Na", "2d", 0, 0.5, 0.5], ["Tl", "4h", 0, 0.1644, 0.5], ["I", "4i", 0.2649, 0, 0.7451], ["I", "8j", 0.2385, 0.3411, 0.7406]], "relaxed_in": "r²SCAN+rVV10", "starting_structure": "a calculated one from the Alexandria database"}, "values": {"mean_charges_e": {"K": 0.82, "Na": 0.88, "Tl": 0.59, "I": -0.75}, "mean_basin_volumes_Å3": {"K": 22.8, "Na": 11.0, "Tl": 33.6, "I": 57.8}}, "ground_state": {"method": "r²SCAN+rVV10", "program": "our DFT code", "energy_above_hull_meV_per_atom": 18, "magnetic_order": "none"}, "run_times": {"this_property": ["Our DFT code, r²SCAN+rVV10 single point with Bader charges (12 atoms, 100 k-points): 26 s on 16 vCPUs (Intel Xeon)."]}}